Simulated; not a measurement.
{"formula": "BaY4S6", "space_group": "Cmcm", "property": "surface energy and work function", "of": {"face": "(1 0 0)", "termination": "BaY4S6, with BaY4S6 at 1.99 Å beneath it as cut"}, "method": {"name": "r²SCAN on a slab", "program": "dft", "known_error": "In our r²SCAN tests, work functions were 0.2 eV too low on average and up to 0.7 (37 faces of 16 crystals), and five elements' mean surface energies within 21% of measurement; compounds' are untested."}, "notes": ["The surface stress is rough: in our test on one face of a metal, it went from 0.8 to 1.9 N/m with the mesh and the thickness.", "The cut breaks 12.0 Y–S (2.72 to 2.80 Å) and 4.5 Ba–S (3.07 to 3.17 Å) bonds per nm², for the two new faces together.", "The slab is bare and stoichiometric. A learned potential (PET-OMat) chose its cut and starting positions, from which r²SCAN relaxed it. A reconstruction may have been missed, and no other thickness was tried."], "caution": "Some of these results are doubtful; see the notes after them.", "values": {"surface_energy_J_per_m2": 0.92, "work_function_eV": 2.9, "tensile_surface_stress_averaged_over_directions_N_per_m": 0.6, "outer_atoms_move_out_from_slab_middle_A": {"Ba": 0.04, "Y": -0.3, "S": {"least": -0.1, "greatest": 0.57}}}, "structure": {"cell": {"a": 3.987, "b": 13.022, "c": 20.404}, "sites": [["Ba", "4c", 0, 0.159, 0.25], ["Y", "8f", 0, 0.0952, 0.627], ["Y", "8f", 0, 0.3627, 0.5398], ["S", "4a", 0, 0, 0], ["S", "4c", 0, 0.8385, 0.25], ["S", "8f", 0, 0.2696, 0.0848], ["S", "8f", 0, 0.4602, 0.656]], "relaxed_in": "r²SCAN", "starting_structure": "a calculated one from the Alexandria database", "slab": {"atoms": 132, "thickness_A": 12.0, "surface_cell": {"a": 13.02, "b": 20.4, "gamma": 90.0}}}, "ground_state": {"method": "r²SCAN", "program": "dft", "energy_above_hull_meV_per_atom": 25, "magnetic_order": "none"}, "notes_on_the_results": {"notes": ["Relaxing moves S atoms by up to 1.0 Å, so the values are of a face that has rearranged, and may no longer end as it was cut."]}, "run_times": {"this_property": ["The learned potential PET-OMat, first guess at the structure, which DFT may not use (22 atoms): 12 s on 4 vCPUs (AMD EPYC).", "The learned potential PET-OMat, screening and relaxations of candidate slabs, 4 runs: from 13 s (at most 112 atoms) to 5.5 min (at most 112 atoms, 14 faces) on 16 vCPUs (AMD EPYC), summing to 7.7 min.", "r²SCAN relaxation in a fixed cell, 4 runs (cell with vacuum): from 68 s (22 atoms, 60 k-points, 4 steps) to 5.0 min (132 atoms, 6 k-points, 6 steps) on 16 vCPUs, summing to 9.8 min.", "r²SCAN single point, 8 runs: from 58 s (22 atoms, 112 k-points, cell with vacuum) to 2.7 min (22 atoms, 495 k-points) on 16 vCPUs (Intel Xeon), summing to 15 min.", "Together these used 8.8 vCPU-hours.", "These runs were for 4 cuts of its faces together."]}}